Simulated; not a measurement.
{"formula": "Ca2BiMnO6", "space_group": "C2/m", "property": "relaxed structure and formation energy", "method": {"name": "r²SCAN+U (U = 1.7 eV on Mn)", "program": "dft", "known_error": "On oxides and halides with a U in our tests, it missed measured formation enthalpies by 0.03 eV per atom and volumes by 1% on average. Its competing phases and elements may have used any of our builds. Put on one zero, their energies agreed within 0.13 meV per atom in nine of ten, but about one magnetic run in fifty ended in another state."}, "notes": ["A learned potential took the relaxation's first steps, and DFT finished it. No distortion of lower symmetry was looked for, except any that an order of spins or orbitals brings, so the crystal may be unstable against one.", "The values with spin–orbit coupling rest on a further run, with no atom moved and the spins started along c. All the others leave it out. In our tests on four compounds of Pb, formation energies lay 0.12 eV per atom below measured enthalpies on average without the coupling, and 0.03 below with it.", "The hull is built from a list of measured and predicted phases of these elements, in the same method. Most of those were relaxed by a learned potential and then loosely by DFT, which in a few left the potential's cell as it was.", "The energies of the metals with a U, and of O₂, F₂ and Cl₂, each have a shift that is fitted to measured formation enthalpies.", "A label such as O1 counts that element's sites, in the structure's order.", "The formation energy is relative to fcc Ca, rhombohedral Bi, Mn's fitted energy and O₂'s fitted energy.", "Its gap is called direct or indirect in the zone of the magnetic cell, which is twice as large as the crystal's primitive cell and folds its bands.", "In our tests on oxides, the gap in r²SCAN with a U missed measured ones by 0.5 eV on average, and was about as often too wide as too narrow.", "r²SCAN+U can choose the wrong magnetic order, or give one to a crystal that really has none."], "caution": "Some of these results are doubtful; see the notes after them.", "structure": {"cell": {"a": 9.705, "b": 5.527, "c": 5.527, "beta": 121.73}, "sites": [["Ca", "4i", 0.244, 0, 0.7151], ["Bi", "2a", 0, 0, 0], ["Mn", "2d", 0, 0.5, 0.5], ["O", "4i", 0.2418, 0, 0.1314], ["O", "8j", 0.0644, 0.2594, 0.3277]], "relaxed_in": "r²SCAN+U (U = 1.7 eV on Mn)", "before_relaxation": {"source": "a calculated one from the Alexandria database", "space_group": "C2/m", "cell": {"a": 9.88, "b": 5.618, "c": 5.587, "beta": 121.5}, "sites": [["Ca", "4i", 0.2443, 0, 0.7127], ["Bi", "2a", 0, 0, 0], ["Mn", "2d", 0, 0.5, 0.5], ["O", "4i", 0.2411, 0, 0.1261], ["O", "8j", 0.0678, 0.2595, 0.3308]]}}, "values": {"formation_energy_eV_per_atom": -2.252, "energy_above_hull_meV_per_atom": 80, "band_gap_eV": 0.74, "gap_is_direct": false, "least_direct_gap_eV": 0.92, "density_g_per_cm3": 5.8, "volume_Å3_per_atom": 12.61, "magnetic_order": "antiferromagnetic", "kind_of_order_is_decided_in_this_method": true, "net_moment_μB_per_formula_unit": 0.0, "formation_energy_with_spin_orbit_eV_per_atom": -2.206, "band_gap_with_spin_orbit_eV": 0.75, "dimensions_of_bonding": 3, "is_polar": false, "nearest_neighbours_Å": {"Mn–O": 1.92, "Bi–O": 2.06, "Ca–O": 2.31}, "neighbours": {"Ca": "7 O (1 at 2.31, 4 at 2.40 and 2 at 2.87 Å) [3 more O at 3.21 Å]", "Bi": "6 O (2 at 2.06 and 4 at 2.13 Å) [BiO₆ octahedron, angles 85 to 95°]", "Mn": "6 O (4 at 1.92 and 2 at 2.25 Å) [MnO₆ octahedron, uneven bonds]", "O1": "1 Bi at 2.06 Å, 1 Mn at 2.25 Å and 3 Ca (1 at 2.31 and 2 at 2.87 Å)", "O2": "1 Mn at 1.92 Å, 1 Bi at 2.13 Å (Mn–O–Bi 149°) and 2 Ca at 2.40 Å"}, "shortest_distances_of_other_pairs_Å": {"Ca–Mn": 3.27, "Ca–Bi": 3.37, "Ca–Ca": 3.69, "Bi–Mn": 3.91}, "lowest_mixture_of_other_formulas": [{"formula": "Ca2Mn3O8", "space_group": "C2/m", "share_of_atoms": 0.406, "formation_energy_eV_per_atom": -2.432, "structure_is_from": "the Materials Project"}, {"formula": "Ca4Bi2O9", "space_group": "P2_1/c", "share_of_atoms": 0.375, "formation_energy_eV_per_atom": -2.347, "structure_is_by_analogy": true}, {"formula": "CaBi2O4", "space_group": "C2/c", "share_of_atoms": 0.175, "formation_energy_eV_per_atom": -1.959, "structure_is_from": "the Materials Project"}, {"formula": "Ca2MnO4", "space_group": "I4_1/acd", "share_of_atoms": 0.044, "formation_energy_eV_per_atom": -2.784, "structure_is_from": "the Materials Project"}], "energy_above_that_mixture_meV_per_atom": 80}, "notes_on_the_results": {"notes": ["Through its 7 O, Ca shares edges with 4 Ca, 3 Bi and 3 Mn, and corners with 2 Ca, 1 Bi and 1 Mn. Through its 6 O, Bi shares edges with 6 Ca, and corners with 2 Ca and 6 Mn. Through its 6 O, Mn shares edges with 6 Ca, and corners with 2 Ca and 6 Bi.", "Another structure of this formula, one from OQMD in space group Cmc2_1, lies 36 meV per atom below the crystal. That structure has a formation energy of −2.289 eV per atom and 14.5 Å³ per atom, and is listed with 20 atoms in its primitive cell. On its own mesh of k-points, that structure's gap is 1.9 eV in r²SCAN+U (a full calculation may find another magnetic order, and a gap that differs by about 1 eV).", "Occupations of the d shells' natural orbitals, out of 1 for each spin, with U = 1.7 eV on Mn: Mn, majority 0.99 × 3, 0.94, 0.45 and minority 0.26, 0.14, 0.10, 0.07 × 2.", "The electrons with a U may settle in several states, and this is the lowest that a search found in this cell."]}, "run_times": {"relaxation_and_ground_state": ["The learned potential PET-OMat, first guess at the structure, which DFT may not use (10 atoms): 8 s on 4 vCPUs (AMD EPYC).", "r²SCAN+U single point, 8 runs (spin-polarised): from 9 s (20 atoms, 24 k-points, light settings) to 15 s (10 atoms, 128 k-points, light settings) on 4 vCPUs (AMD EPYC), summing to 92 s.", "r²SCAN+U single point, 8 runs (spin-polarised): from 6 s (20 atoms, 60 k-points, light settings) to 17 s (20 atoms, 150 k-points) on 16 vCPUs (AMD EPYC), summing to 80 s.", "r²SCAN+U search for the lowest filling of the orbitals, 2 runs (spin-polarised, light settings): 7 s (10 atoms, 24 k-points) and 9 s (20 atoms, 12 k-points) on 4 vCPUs (AMD EPYC).", "r²SCAN+U relaxation, 2 runs (spin-polarised): 15 s (10 atoms, 144 k-points, 7 steps) and 19 s (20 atoms, 72 k-points, 6 steps) on 16 vCPUs (AMD EPYC).", "r²SCAN+U single point with band energies, 4 runs (20 atoms, spin-polarised): from 13 s (60 k-points, bands at 13 k-points) to 39 s (150 k-points, bands at 175 k-points) on 16 vCPUs, summing to 94 s.", "r²SCAN+U+SOC single point with band energies (20 atoms, 60 k-points, bands at 13 k-points): 36 s on 16 vCPUs (Intel Xeon).", "Together these used 73 vCPU-minutes."]}}